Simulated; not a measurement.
{"formula": "As2Se3", "space_group": "P-1", "property": "point defect", "of": {"defect": "Mg on As's site", "site": ["As", "2i", 0.0573, 0.1292, 0.1643]}, "method": {"name": "r²SCAN+rVV10 supercell at one k-point, searched from several starting structures in PBEsol, corrected for its size, and set against HSE06's band edges", "program": "VASP 6.6.1, with our DFT code for the band edges and the permittivity, and pydefect 0.10.1 for the correction", "known_error": "Twenty-four acceptors' levels were 0.26 eV from measured ones on average, and mostly too deep; formation energies were 0.5 eV off for Schottky and Frenkel pairs, nearly all in halides, and a like calculation of neutral oxygen vacancies was 0.8 eV off."}, "notes": ["Charges from +1 to −1 were calculated, in a supercell of 60 atoms whose images lie 11.0 Å apart. There, at one mean-value k-point, away from Γ, VASP relaxed twelve defect structures with PBEsol, and then, with r²SCAN+rVV10, the best at each charge that the defect held. A relaxation stops, often at its first step in the second functional, once it is predicted to gain under 4 meV more in the first or 8 meV in the second, and that gain is counted. One that runs out of steps may have up to 50 meV left. The size correction (after Kumagai and Oba) uses a static permittivity of 7.2 to 10.2 by axis. Of three sites it is on the one that is lowest at a charge of −1, by 0.12 and 0.16 eV in PBEsol. Its other charges were started only there, and on another site its levels may differ. Of the four sites that As has, only three were calculated.", "This Mg has no valence electron left to give once the defect's charge is −1, so at +1 the further holes are on the host's atoms. Only the nearest neighbours are listed, so longer bonds may be left out.", "The remaining notes are on the crystal's structure and ground state.", "The gap in r²SCAN+rVV10 is typically 20 to 30% too narrow, by our tests."], "caution": "Some of these results are doubtful; see the notes after them.", "structure": {"cell": {"a": 6.063, "b": 9.103, "c": 10.547, "alpha": 102.12, "beta": 102.63, "gamma": 89.73}, "sites": [["As", "2i", 0.0573, 0.1292, 0.1643], ["As", "2i", 0.1786, 0.8173, 0.3373], ["As", "2i", 0.3925, 0.6878, 0.6667], ["As", "2i", 0.3942, 0.3701, 0.8275], ["Se", "2i", 0.0545, 0.2848, 0.8804], ["Se", "2i", 0.0854, 0.0779, 0.3829], ["Se", "2i", 0.2316, 0.3792, 0.2438], ["Se", "2i", 0.2604, 0.4275, 0.6104], ["Se", "2i", 0.3219, 0.7824, 0.8853], ["Se", "2i", 0.4955, 0.881, 0.2551]], "relaxed_in": "r²SCAN+rVV10", "starting_structure": "a guess, made by putting other elements into another crystal's structure, and relaxing or resizing it with learned potentials"}, "values": {"host_band_gap_eV": 1.9, "stable_charges": [1, -1], "further_charges_may_be_stable": true, "transition_levels": [{"charges": "+1/-1", "above_valence_band_eV": 0.51, "below_conduction_band_eV": 1.39}], "formation_energy_with_fermi_level_at_valence_band_top_eV": {"+1": 1.21, "-1": 2.23}, "formation_energy_with_fermi_level_in_mid_gap_eV": 1.28, "growth_for_these_energies": {"favours_the_defect": "most", "chemical_potentials_from_elements_at_0_K_eV": {"Mg": -2.88, "As": -0.19}, "in_equilibrium_with": ["solid MgSe from the Materials Project", "solid MgSe₂ from the Materials Project"]}}, "ground_state": {"method": "r²SCAN+rVV10", "program": "our DFT code", "energy_above_hull_meV_per_atom": 21, "magnetic_order": "none"}, "notes_on_the_results": {"notes": ["Aligned by the mean electrostatic potential, HSE06's valence-band top lies 0.22 eV below r²SCAN+rVV10's, and its conduction-band bottom 0.27 eV above r²SCAN+rVV10's, whose gap is 1.41 eV with the supercell's settings. Unless it is said below, a deep level stays put while those edges move, so its depth changes by that edge's shift.", "The level (+1/−1) takes more than one electron at once, but there the charge 0 lies 0.05 eV higher with its hole self-trapped (and its self-interaction taken out), so near that a negative U isn't shown.", "At a charge of −1, it has 3 Se at 2.51 to 2.54 Å, where As had 3 Se at 2.42 Å, and lies 0.3 Å off the site. At a charge of +1, it has 4 Se at 2.52 to 3.01 Å and 1 As at 2.89 Å, where As had 3 Se at 2.42 Å, and lies 1.4 Å off the site, and one Se atom has moved 1.3 Å towards the defect's site, and two Se have formed a bond of 2.38 Å.", "The following capture's numbers are only for information, and aren't settled, since one of its two states is never stable. At a charge of 0 the defect can capture an electron from the conduction-band bottom, which frees 1.44 eV. The atoms then move, by 11.5 amu^½ Å in mass-weighted distance, and give 0.54 eV to phonons, so the emission peaks at 0.90 eV. Of that relaxation, 0.04 eV is the correction for the cell's size, mostly for the ions' polarisation beyond it. The motion and its forces are only those within the cell. By the forces that set off that motion, the phonons' mean energy is 14 meV, and so the Huang–Rhys factor is 38. That makes the band 0.21 eV wide at half its height in the cold, and 0.40 eV at 300 K. The two states' parabolas cross 0.37 eV up, which is the classical barrier to capture without light. Any error in HSE06's gap passes into these energies. This capture is at the level (0/−1), 0.46 eV above the valence-band top and 1.44 eV below the conduction-band bottom. That isn't among the levels above, since the state at a charge of 0 misses being stable by 0.05 eV where it comes nearest. In that state the hole traps itself. It is shared by two Se, which close from 3.86 to 3.15 Å and hold 38% and 28% of its orbital.", "With the Fermi level at the valence-band top, the formation energy is 1.77 eV at a charge of 0. By these runs that charge is never stable.", "The remaining notes are on the crystal's structure and ground state.", "The crystal lies 21 meV per atom above another structure of this formula, a measured one (COD 9011471) in space group P2_1/c."]}, "run_times": {"this_property": ["Our DFT code, r²SCAN single point (20 atoms, 24 k-points): 25 s on 4 vCPUs (AMD EPYC).", "Our DFT code, r²SCAN single point (20 atoms, 72 k-points): 20 s on 16 vCPUs (AMD EPYC).", "Our DFT code, r²SCAN single point with band energies, 3 runs (20 atoms, 24 k-points): from 15 s (bands at 15 k-points) to 26 s (bands at 84 k-points) on 16 vCPUs (AMD EPYC), summing to 61 s.", "Our DFT code, HSE06 single point with band energies (20 atoms, 30 k-points, bands at 4 k-points): 6.8 min on 32 vCPUs (Intel Xeon).", "Our DFT code, r²SCAN single point with band energies (20 atoms, 45 k-points, bands at 4 k-points): 17 s on 16 vCPUs (Intel Xeon).", "Our DFT code, r²SCAN DFPT Γ-point phonons, permittivity and Born charges with their ground state (20 atoms, 36 k-points, further k-points of its own for the field's response): 4.5 min on 16 vCPUs (Intel Xeon).", "pydefect, finite-size charge corrections, 15 runs: 2 to 6 s each on 4 vCPUs (AMD EPYC), summing to 41 s.", "Its runs, timed or not, include those on the perfect crystal, and any on an element, but not those behind its hull of competing phases."]}}